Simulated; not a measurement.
{"formula": "Ca2FeIrO6", "space_group": "P2_1/c", "property": "band gap and magnetic moments under pressure", "method": {"name": "r²SCAN+U (U = 2.5 eV on Fe), from cells of slightly less and more volume with the shape and atoms relaxed, at 0 K", "program": "dft", "known_error": "In our tests of r²SCAN on nine mostly stiff crystals without moments, the gap's dE/d ln V was on average 1.0 eV from the measured one and its dE/dP 7 meV per GPa, though a soft crystal's error per GPa can be many times that, and those tests say nothing of a magnet's slopes."}, "notes": ["The slopes leave out spin–orbit coupling, which can change them.", "The remaining notes are on the crystal's structure and ground state.", "The magnetic orders were compared without spin–orbit coupling, which is strong on Ir, and can change which is lowest.", "r²SCAN+U can choose the wrong magnetic order, or give one to a crystal that really has none."], "caution": "Some of these results are doubtful; see the notes after them.", "values": {"gap_slope_with_pressure_meV_per_GPa": -5.0, "gap_slope_with_log_volume_eV": 0.87, "least_direct_gap_slope_with_log_volume_eV": 1.06, "log_moment_slope_with_log_volume": 0.22, "hydrostatic_bulk_modulus_GPa": 176}, "structure": {"cell": {"a": 5.367, "b": 5.506, "c": 9.41, "beta": 125.14}, "sites": [["Ca", "4e", 0.2594, 0.0543, 0.7477], ["Fe", "2a", 0, 0, 0], ["Ir", "2d", 0.5, 0, 0.5], ["O", "4e", 0.1614, 0.0254, 0.2498], ["O", "4e", 0.2492, 0.7035, 0.0475], ["O", "4e", 0.3536, 0.2107, 0.045]], "relaxed_in": "r²SCAN+U (U = 2.5 eV on Fe)", "starting_structure": "a calculated one from the Materials Project"}, "ground_state": {"method": "r²SCAN+U", "program": "dft", "energy_above_hull_meV_per_atom": 3, "band_gap_eV": 0.18, "band_gap_with_spin_orbit_eV": 0.12, "magnetic_order": "antiferromagnetic"}, "notes_on_the_results": {"notes": ["With 1% less and more volume (steps of 0.01 in ln V), and the shape and atoms relaxed, in the same magnetic order, the pressure changes by +1.80 and −1.72 GPa, which is a bulk modulus of 176 GPa. Each 1% of volume changes a by 0.37%, b by 0.30% and c by 0.33%, and the angles too.", "The r²SCAN+U gap changes by −9 meV when squeezed and by +9 meV when stretched, so dE/d ln V is 0.87 eV and dE/dP is −5.0 meV per GPa.", "The least direct gap changes by −10 meV when squeezed and by +11 meV when stretched, so its dE/d ln V is 1.06 eV and its dE/dP is −6.0 meV per GPa.", "The integral of the spin density's size, which is 0.63 μB per atom, changes by −0.22% when squeezed and by +0.21% when stretched, so d ln m/d ln V is 0.22.", "A slope of under 1 eV in the volume is within the method's error, so even its sign is unsure.", "The remaining notes are on the crystal's structure and ground state.", "In its magnetic order, a distortion shifts atoms by up to 0.03 Å, which is averaged out in the structure that is given.", "The ground state's band edges weren't searched for again with spin–orbit coupling, so its gap with that may be too wide.", "The crystal has moments on Ir, which has no U, and in our tests on such compounds so narrow a gap in r²SCAN+U was typically a seventh of HSE06's."]}, "run_times": {"this_property": ["r²SCAN+U relaxation in a fixed cell, 9 runs (40 atoms, 84 k-points, spin-polarised): from 2.3 min (5 steps) to 6.4 min (6 steps) on 16 vCPUs, summing to 33 min.", "r²SCAN+U single point with band energies, 3 runs (40 atoms, 84 k-points, bands at 176 k-points, spin-polarised): 3.1 to 5.2 min each on 16 vCPUs, summing to 13 min.", "Together these used 12 vCPU-hours."]}}